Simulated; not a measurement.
{"formula": "KPb2Br5", "space_group": "I4/mcm", "property": "orbital make-up of the electronic states", "method": {"name": "r²SCAN+rVV10, with Löwdin's projections of the states", "program": "our DFT code", "known_error": "In our tests on 61 crystals, our DFT code and VASP agreed within 0.05 eV on a centre and 1 point on a share nine times in ten, but another choice of orbitals often changes a share by 10 to 60% of itself, and typically moves a centre by 0.1 eV, or by 0.3 for an early metal's d and 0.7 for a metal's p."}, "notes": ["Our DFT code projects the states on free atoms' orbitals, made orthogonal by Löwdin's method, and our own script averages over energy, so counts and shares are approximate.", "A shell's centre is the mean energy of the middle 80% of its filled states, over all its element's atoms, and its marks are the means around their 10% and 90% points. Its count includes its share of the bonds, so a formally empty shell has one too.", "Energies are from the valence-band top, and states are counted down to −17 eV. A shell may have gaps between its marks, so its centre is a mean and needn't be a level. Weight in a distant band can pull a mark far out, and the centre too.", "The shares of the highest filled and the lowest empty state are means over any states that are degenerate with them. Those within 0.3 eV can differ, since a flatter band nearby can outweigh that state.", "The rest of the states lies in shells that aren't named, such as most elements' outer s, or in no orbital, as between the atoms. Most metals' empty p shells aren't projected on, so their neighbours' counts and shares take in part of that weight.", "These states are calculated without spin–orbit coupling, which would split Br 4p and Pb 6p.", "The remaining notes are on the crystal's structure and ground state.", "Without spin–orbit coupling, the gap in r²SCAN+rVV10 of a halide of Tl or Pb is typically about 10% too narrow.", "With spin–orbit coupling a gap in r²SCAN+rVV10 is usually too narrow, so it needn't be nearer the real one than the gap without."], "values": {"filled_shells": {"K 3p": {"electrons_per_atom": 6.0, "centre_eV": -12.23, "lower_mark_eV": -12.3, "upper_mark_eV": -12.2}, "Pb 6s": {"electrons_per_atom": 2.0, "centre_eV": -6.39, "lower_mark_eV": -7.5, "upper_mark_eV": -0.8}, "Pb 6p": {"electrons_per_atom": 1.4, "centre_eV": null, "lower_mark_eV": null, "upper_mark_eV": -1.2}, "Br 4p": {"electrons_per_atom": 5.5, "centre_eV": -1.43, "lower_mark_eV": -3.0, "upper_mark_eV": -0.5}}, "shares_within_0.3_eV_of_the_valence_band_top_percent": {"Br 4p": 85, "Pb 6s": 12, "Pb 6p": 2, "the rest": 1}, "shares_within_0.3_eV_of_the_conduction_band_bottom_percent": {"Pb 6p": 86, "Br 4p": 8, "the rest": 6}, "shares_of_the_highest_filled_state_percent": {"Br 4p": 86, "Pb 6s": 12, "Pb 6p": 2}, "shares_of_the_lowest_empty_state_percent": {"Pb 6p": 94, "Br 4p": 3, "the rest": 4}}, "structure": {"cell": {"a": 8.353, "c": 14.127}, "sites": [["K", "4a", 0, 0, 0.25], ["Pb", "8h", 0.1622, 0.6622, 0], ["Br", "4c", 0, 0, 0], ["Br", "16l", 0.156, 0.656, 0.3596]], "relaxed_in": "r²SCAN+rVV10", "starting_structure": "a calculated one from the Materials Cloud three-dimensional crystals database, as copied in the data set Massive Atomic Diversity"}, "ground_state": {"method": "r²SCAN+rVV10", "program": "our DFT code", "energy_above_hull_meV_per_atom": 0, "magnetic_order": "none"}, "notes_on_the_results": {"notes": ["Part of Pb 6p lies far down, among the s bands, which pull its lower mark down to −13.8 eV, and can pull its centre too, which comes out at −3.70 eV, so neither is given as a value.", "The highest energy at which K 3p holds most of the states is −12.17 eV, and the next band begins 4.80 eV above that."]}, "run_times": {"this_property": ["Our DFT code, r²SCAN+rVV10 single point with density of states (16 atoms, 4×4×4 k-mesh, 8×8×8 k-mesh for the density of states): 39 s on 16 vCPUs (AMD EPYC)."]}}